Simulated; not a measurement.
{"formula": "RbVO2(SO4)·3H2O", "space_group": "P2_1", "property": "band gap", "method": {"name": "HSE06, without phonons or spin–orbit coupling, but for the values that name the coupling", "program": "dft"}, "notes": ["HSE06's band edges were sought on its k-mesh, at points where the ground state's bands lie at or near their edges, and where its own levels pointed to a narrower gap. So a place that symmetry doesn't fix is usually taken from those bands, and is only rough.", "Coordinates of k are in the reciprocal axes of the conventional cell."], "structure": {"cell": {"a": 6.217, "b": 9.854, "c": 6.709, "beta": 108.01}, "sites": [["Rb", "2a", 0.1933, -0.0026, 0.1858], ["V", "2a", 0.1196, 0.3441, 0.3781], ["H", "2a", 0.0259, 0.11, 0.6513], ["H", "2a", 0.191, 0.612, 0.2665], ["H", "2a", 0.2755, 0.5536, 0.6914], ["H", "2a", 0.3176, 0.4204, 0.8173], ["H", "2a", 0.3909, 0.688, 0.0752], ["H", "2a", 0.4663, 0.1974, 0.6925], ["S", "2a", 0.4182, 0.8482, 0.7333], ["O", "2a", 0.0427, 0.2898, 0.1408], ["O", "2a", 0.066, 0.5547, 0.2842], ["O", "2a", 0.1785, 0.2055, 0.5218], ["O", "2a", 0.1829, 0.8759, 0.589], ["O", "2a", 0.2202, 0.4607, 0.6883], ["O", "2a", 0.38, 0.7091, 0.2129], ["O", "2a", 0.4374, 0.3908, 0.3995], ["O", "2a", 0.4447, 0.7032, 0.7822], ["O", "2a", 0.4672, 0.9322, 0.9198]], "relaxed_in": "r²SCAN", "starting_structure": "a calculated one from the Materials Project"}, "values": {"band_gap_eV": 4.69, "gap_type": "indirect", "valence_top_at": "near k = (0.19, 0, −0.48)", "conduction_bottom_at": "zone-boundary point k = (0.5, 0, 0)", "least_direct_gap_eV": 4.72, "least_direct_gap_at": "zone-boundary point k = (0.5, 0, 0)", "band_gap_with_spin_orbit_eV": 4.69}, "ground_state": {"method": "r²SCAN", "program": "dft", "energy_above_hull_meV_per_atom": 4, "band_gap_eV": 3.3, "magnetic_order": "none"}, "notes_on_the_results": {"notes": ["Spin–orbit coupling doesn't change the gap in r²SCAN on this structure, and so is taken not to change HSE06's."], "on_the_method": {"known_error": "In our tests on 35 oxides of early transition metals to which it gave over 4 eV, HSE06's gap was always wider than the measured one, mostly an edge of absorption, by 1.0 eV on average."}}, "run_times": {"this_property": ["HSE06 single point with band energies (36 atoms, 12 k-points, bands at 7 k-points): 35 s on 16 vCPUs (AMD EPYC).", "r²SCAN+SOC single point with band energies (36 atoms, 24 k-points, with a search for the band edges over many further k-points): 2.1 min on 16 vCPUs (AMD EPYC).", "Together these used 43 vCPU-minutes.", "Of these, the runs added for a study of the band edges with spin–orbit coupling (methods run: r²SCAN+SOC) used 34 vCPU-minutes.", "A calculation may also rest on runs that weren't added for it."]}}